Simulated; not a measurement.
{"property": "core-level binding energies and their shifts (XPS)", "surface": "amorphous Si₃N₄ with 4.3 NH₂ and 4.3 NH per nm²", "species": "HCl (hydrogen chloride), after a reaction on the surface. It is split into Cl (with no bond to the surface) and H (bonded to the surface's N). Within the adsorbate 1 Cl–H bond opened.", "series": ["Core levels of the products of the adsorption of the hydrides of Si, P, S and Cl on amorphous Si₃N₄ with 4.3 NH₂ and 4.3 NH per nm², changing the element", "Core levels of the products of the adsorption of the hydrogen halides on amorphous Si₃N₄ with 4.3 NH₂ and 4.3 NH per nm², changing the halogen", "Core levels of the products of the adsorption of chlorinating gases on amorphous Si₃N₄ with 4.3 NH₂ and 4.3 NH per nm², changing the gas", "Core levels of the products of the adsorption of HCl on NHx-ended silicon nitride, changing its form and face"], "slab": "The slab was cut from a glass that learned NEP potentials quenched from the melt, and that r²SCAN+rVV10 relaxed to zero stress. Its lower part is held, and the cut bonds there are capped with H. The learned PET-MAD-S 1.6 annealed both the glass and the slab's top, and r²SCAN+rVV10 then chose among several forms. Here its cell has 31 Si, 46 N, 29 H and Cl in all, on 1.16 nm², which makes 0.86 of the added species per nm². This is one patch of 1.2 nm² of one glass, whose sites differ from each other and from other patches'. Its top has tetrahedra that share an edge, which may be unusually reactive. The clean face is metastable, as a rearranged form of a slab of 105 atoms lies about 2.9 eV lower in r²SCAN+rVV10.", "definition": "A binding energy is the energy that takes one electron out of that atom's core shell, with the other electrons relaxed and the nuclei held, as in the main line of an X-ray photoelectron spectrum (XPS). It counts from the clean face's vacuum level, with the substrate's own lines held where they are on the clean face, as spectra are aligned in practice. A measured spectrum counts from the sample's Fermi level, and so lies several eV lower, so it's the distances between the lines here, the substrate's included, that compare with one. A shift is this line less the other, so that a positive one is a higher binding energy. Its initial-state part is the change in the depth of the shell's Kohn–Sham level without a hole, and its final-state part is the rest, which is negative where the hole is better screened. Satellites, multiplets and vibrations are left out.", "method": "Plane-wave PAW DFT in VASP 6.6.1, in r²SCAN, HSE06 and PBEsol, all on that one structure, with a cutoff of 450 eV, real-space projectors, Gaussian smearing of 0.05 eV, the Γ point, and the Coulomb kernel cut off across the vacuum. The PAW files are Si_GW, N_GW, H and Cl_GW. Each energy is the difference of two self-consistent total energies, with and without the hole (ΔSCF). The hole is spherical and has no spin, and the rest of the core is frozen. The runs have no spin. The electron leaves the slab. Our own classical correction turns the thin slab, with a hole in every cell, into a thick solid with one hole. It treats the hole as a charge in a layered dielectric (after Komsa and Pasquarello, Phys. Rev. Lett. 110, 095505, 2013), whose permittivity is the slab's own answer to a field in r²SCAN. With a hole the bands' fillings are held, with few or no empty bands, so VASP's warnings of too few bands and of their order are expected. The energy is minimised until a step gains under 3 meV, or for at most 16 steps (twice, if those still gain over 30), in PBEsol from the ground state's orbitals, and then in each other functional from the last one's. That aims at the state which grows out of the ground state, though where the hole pulls an empty level down, electrons can drift into it. Charges are Bader's, from critic2, and count the hole's own. They're only a rough guide to a shift, since a hole makes its atom's basin swell, and the border between two atoms of one element moves easily. So a species' gain of Bader electrons overstates what the hole draws from the slab, most of all where its atom is bonded to the surface. A bond here is a distance within about 0.4 Å of the sum of two covalent radii.", "scale": "The calculation gives only differences, so each functional is made to match one measured line of each element, which no shift depends on: Cl 2p3/2 at 207.39 eV in HCl gas (as given by Beach, 1985); N 1s at 405.52 eV in NH3 gas (as given by Jana and Herbert, 2023); Si 2p3/2 at 107.1 eV in SiH4 gas (our estimate from the 107.3 eV that Ozaki et al., 2016 give for Si 2p, which we take for the doublet's centre).", "known_errors": "Our lab check was on OH, water and small molecules on oxides, half of them on TiO₂. r²SCAN missed 14 measured shifts between two lines of one element in one sample by 0.30 eV on average, or 11% of their mean size (HSE06 by 0.31 eV and PBEsol by 0.29 eV), and by 1.1 at most, and had the right sign in 14 of the 14 of 0.2 eV or more. It missed 4 distances between lines of unlike elements by 0.34 eV on average, or 0.16% (HSE06 by 0.26 eV and PBEsol by 0.53 eV), and by 0.5 at most. That met our own marks. It had no case like this one, with such a species on this sort of substrate, so these values' errors may be larger. On the molecules by which we chose the PAW files, r²SCAN's shifts differed on average from those of all-electron PySCF, whose whole core relaxes, by 0.09 eV for Cl (3%; 7 molecules; 0.03 eV in the final-state part alone), 0.04 eV for N (1%; 8 molecules; 0.02 eV in the final-state part alone) and 0.18 eV for Si (7%; 6 molecules; 0.11 eV in the final-state part alone). In tests on a few insulators and semiconductors, a line moved by 0.03 eV on average and 0.16 at most with the holes twice as far apart, at the same coverage (21 holes, in PBEsol); by 0.03 eV on average and 0.10 at most with a thicker slab (9 holes, in PBEsol); by 0.01 eV on average and 0.08 at most with a finer k-mesh (15 holes, in PBEsol); by 0.03 eV on average and 0.13 at most with a cutoff of 600 eV and exact projectors (9 holes, in r²SCAN). Between our thin slabs of one compound, the distance of the substrate's own lines from each other varies by up to about 0.4 eV (0.7 in SrTiO₃). No shift of a surface species from a free molecule was checked against measurements, and such a one also has the error of the face's vacuum level. The lines are for this coverage, and include the field of the species in the other cells. In three PBEsol tests outside metals, a quarter of the coverage moved a line by 0.14 to 0.37 eV, or 14 to 27% of the species' change to the vacuum level. A line also depends on its structure: bonds 0.02 Å shorter moved one molecule's Hf 4f by 0.22 eV.", "substrate": {"about": "Its own lines are of a hole on one atom near the clean slab's middle, which is only 5 Å under its outermost atoms, moved by their initial-state shifts to the mean of that element's atoms there.", "binding_energy_eV": {"Si 2p3/2": {"r²SCAN": 105.23, "HSE06": 105.27, "PBEsol": 105.11}, "N 1s": {"r²SCAN": 401.02, "HSE06": 401.07, "PBEsol": 401.17}}, "standard_deviation_of_those_atoms'_levels_in_r²SCAN_eV": {"Si": 0.29, "N": 0.36}, "electronic_permittivity_in_the_slab's_middle_in_r²SCAN": 4.1, "change_of_the_vacuum_level_from_the_clean_face's_in_r²SCAN_eV": 1.18}, "lines": [{"line": "Cl 2p3/2", "atom": "Cl1", "which_is": "Cl (which has no bond to the surface)", "atoms_like_it_with_itself": 1, "hydrogen_bonds": ["accepted from N, 2.20 Å from the H", "accepted from N, 2.10 Å from the H", "accepted from N, 2.36 Å from the H"], "height_over_the_clean_face's_outermost_heavy_atom_ang": 0.6, "binding_energy_eV": {"r²SCAN": 200.86, "HSE06": 200.79, "PBEsol": 201.01}, "shifts": [{"from": "free HCl's Cl bonded to H", "eV": {"r²SCAN": -6.53, "HSE06": -6.6, "PBEsol": -6.38}, "initial-state_part_in_r²SCAN_eV": -4.03, "final-state_part_in_r²SCAN_eV": -2.5}], "in_r²SCAN": {"bader_charge_without_and_with_the_hole_e": [-0.8, 0.02], "species'_gain_of_bader_electrons_with_the_hole": 0.18, "correction_for_the_hole's_images_already_included_eV": 2.61}}, {"line": "N 1s", "atom": "N2", "which_is": "surface N bonded to 2 H and 2 Si", "atoms_like_it_with_itself": 1, "bond_lengths_ang": {"H": [1.02, 1.05], "Si": [1.85, 1.86]}, "hydrogen_bonds": ["donated to Cl, 2.10 Å from the H"], "height_over_the_clean_face's_outermost_heavy_atom_ang": -1.0, "binding_energy_eV": {"r²SCAN": 403.39, "HSE06": 403.43, "PBEsol": 403.36}, "shifts": [{"from": "the substrate's own line", "eV": {"r²SCAN": 2.37, "HSE06": 2.36, "PBEsol": 2.19}, "initial-state_part_in_r²SCAN_eV": 1.85, "final-state_part_in_r²SCAN_eV": 0.52}], "in_r²SCAN": {"bader_charge_without_and_with_the_hole_e": [-1.79, -1.53], "correction_for_the_hole's_images_already_included_eV": 2.33}}], "agreement_of_the_functionals": {"shifts_whose_sign_they_agree_on": 2, "shifts_whose_sign_they_disagree_on": 0, "their_mean_span": "0.20 eV, or 4% of the shifts' mean size"}, "clean_face's_top_atoms'_binding_energies_in_r²SCAN_eV": ["N bonded to 2 H and Si, 1.0 Å deep: 402.50", "N bonded to H and 2 Si, 2.2 Å deep: 401.38", "N bonded to 3 Si, 3.2 Å deep: 400.43", "N bonded to 3 Si, 3.0 Å deep: 401.13"], "structure": {"about": "In Å, with z along the outward normal. The atoms with lines are numbered, and the rest of the species and the slab's nearest atoms follow.", "cell_ang": [[10.728, 0.0, 0.0], [0.593, 10.854, 0.0], [0.0, 0.0, 20.0]], "atoms": ["Cl1 0.00 0.00 0.00", "N2 1.93 -1.84 -1.61", "H 2.10 -2.74 -1.15", "H 1.47 -1.18 -0.93", "Si 0.94 -1.95 -3.17", "Si 3.24 -1.13 -2.71", "H -1.36 0.43 -1.67", "H 1.66 1.66 -0.24", "N 2.00 -0.80 -3.84", "N 1.44 -3.45 -3.76", "N 4.08 -2.53 -3.32", "H -0.42 2.65 -0.99", "N 3.96 0.32 -2.13", "H -2.00 -2.13 -0.73", "N -0.71 -1.65 -3.16", "N -1.80 0.66 -2.57", "N 2.42 2.23 -0.63", "Si 3.03 -3.47 -4.37", "H 3.44 -4.97 -1.33"]}, "run_times": ["the ground state of a slab in VASP, in PBEsol and then r²SCAN and then HSE06, with its answer to a field (107 atoms): 659 s on 16 vCPUs (AMD EPYC).", "a core hole of a slab in VASP, in PBEsol and then r²SCAN and then HSE06, 2 runs (107 atoms): 340 to 520 s each on 16 vCPUs (AMD EPYC)."]}